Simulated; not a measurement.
{"formula": "RuO2", "space_group": "P4_2/mnm", "property": "the optical frequencies, with the atoms that move in each", "method": {"name": "lattice dynamics at Γ, starting from the crystal as relaxed in r²SCANh", "program": "our DFT code", "run_in": "r²SCANh", "as_run": ["Our DFT code calculated the vibrations at Γ from displacements in r²SCANh, for the relaxed crystal, in its magnetic order. The force constants come from a coarser k-mesh than usual, on which soft polar vibrations come out too soft."], "in_general": "The harmonic frequencies at the zone centre of the primitive cell are calculated in the ground state's own method and magnetic order, for a metal or an insulator. They leave out the longitudinal shift, anharmonicity and the rest of the zone, so they can't show that a crystal is stable. Against 15 or more crystals' measurements, r²SCAN's and HSE06's highest frequency was typically 2 or 3% off, more if soft. Our DFT code gives the force constants, or VASP the forces on displaced atoms, from which our own scripts take them. The scripts impose the crystal's symmetry and the acoustic sum rule, and find the modes."}, "notes": ["Our DFT code calculated the vibrations at Γ from displacements in r²SCANh, for the relaxed crystal, in its magnetic order. The force constants come from a coarser k-mesh than usual, on which soft polar vibrations come out too soft."], "structure": {"cell": {"a": 4.499, "c": 3.107}, "sites": [["Ru", "2a", 0, 0, 0], ["O", "4f", 0.3043, 0.3043, 0]], "relaxed_in": "r²SCANh", "starting_structure": "a measured one from the Crystallography Open Database"}, "values": {"lowest_optical_vibration_at_Γ_in_cm⁻¹": 173, "highest_vibration_at_Γ_without_the_longitudinal_shift_in_cm⁻¹": 778}, "notes_on_the_results": {"notes": ["Optical vibrations at Γ in cm⁻¹, each with the element that has the largest share of its kinetic energy: 173 (94% Ru), 176 (100% O), 305 (×2, 97% Ru), 375 (×2, 85% O), 401 (100% O), 481 (76% O), 548 (×2, 100% O), 581 (94% O), 640 (×2, 88% O), 708 (100% O), 778 (100% O).", "Each element's frequency in cm⁻¹, if one of its atoms moved in every primitive cell, all in step, with the other atoms held, as a root mean square over sites and directions: Ru 266 and O 529. That leaves out the forces between an atom and its own copies, the nearest 3.1 Å away, so an atom that moved alone could be far faster. The root mean square of all the frequencies at Γ, with the three acoustic ones as zero, is 459 cm⁻¹."]}, "run_times": {"this_calculation": ["Our DFT code, r²SCANh finite-difference Γ-point phonons with their ground state (6 atoms, 175 k-points, spin-polarised): 7.5 min on 16 vCPUs (Intel Xeon)."]}}